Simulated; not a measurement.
{"formula": "C9H16ClCuNO8", "space_group": "P-1", "property": "Bader charges", "method": {"name": "r²SCAN+rVV10, with Bader's analysis of the density", "program": "our DFT code", "known_error": "In our tests on over 100 crystals, our DFT code's and VASP's mean charges of an element differed by 0.01 e in the median, and by about 0.3 e at most, in perchlorates, where our DFT code's match a calculation with all the electrons."}, "notes": ["Sites are numbered by element in the order of the structure's list, and are given only where an element's atoms differ by 0.05 e or more.", "A Bader charge is not an oxidation state: in a salt it's usually smaller, and in an alloy it also counts how the atoms share the space.", "Our own script averages the atoms' charges, and gives any maximum of the density on a bond between two like atoms of a non-metal or metalloid to those atoms.", "The remaining notes are on the crystal's structure and ground state.", "r²SCAN binds monovalent Cu in oxides too weakly against divalent Cu and the metal, by about 0.1 eV for each Cu atom in our test against measurement. So it makes Cu₂O unstable against CuO and Cu, though the real one is stable.", "Without a U, the gap in r²SCAN+rVV10 of a compound with moments on an open d shell can be several times too narrow.", "r²SCAN+rVV10 can choose the wrong magnetic order, or give one to a crystal that really has none."], "caution": "The crystal's structure or ground state is in some doubt; see the notes after the results.", "values": {"mean_charges_e": {"N": -1.32, "H": 0.38, "Cu": 1.27, "C": 0.53, "O": -1.25, "Cl": -0.76}, "charges_of_unlike_sites_e": {"H1": 0.18, "H2": 0.13, "H3": 0.62, "H4": 0.09, "H5": 0.64, "H6": 0.11, "H7": 0.65, "H8": 0.61, "H9": 0.62, "H10": 0.11, "H11": 0.13, "H12": 0.64, "H13": 0.66, "H14": 0.15, "H15": 0.12, "H16": 0.62, "C1": 1.76, "C2": 0.44, "C3": 0.03, "C4": 0.3, "C5": -0.01, "C6": -0.01, "C7": 0.47, "C8": 0.03, "C9": 1.72, "O1": -1.28, "O2": -1.21, "O3": -1.25, "O4": -1.27, "O5": -1.23, "O6": -1.24, "O7": -1.24, "O8": -1.29}, "mean_basin_volumes_Å3": {"N": 10.7, "H": 3.8, "Cu": 10.4, "C": 9.2, "O": 16.9, "Cl": 36.8}}, "structure": {"cell": {"a": 8.832, "b": 8.728, "c": 10.114, "alpha": 79.34, "beta": 80.23, "gamma": 63.29}, "sites": [["N", "2i", 0.212, 0.079, 0.2837], ["H", "2i", 0.0059, 0.303, 0.3401], ["H", "2i", 0.0409, 0.214, 0.5845], ["H", "2i", 0.1271, 0.1161, 0.8249], ["H", "2i", 0.1392, 0.4039, 0.1558], ["H", "2i", 0.1515, 0.848, 0.1329], ["H", "2i", 0.1735, 0.3527, -0.009], ["H", "2i", 0.2124, 0.3492, 0.7269], ["H", "2i", 0.2333, 0.4537, 0.5848], ["H", "2i", 0.2598, 0.6562, 0.1966], ["H", "2i", 0.278, 0.0361, 0.0829], ["H", "2i", 0.2793, 0.9256, 0.6571], ["H", "2i", 0.3131, 0.0669, 0.8372], ["H", "2i", 0.3253, 0.547, 0.7289], ["H", "2i", 0.4191, 0.8528, 0.2375], ["H", "2i", 0.4719, 0.7439, 0.4803], ["H", "2i", 0.496, 0.576, 0.7169], ["Cu", "2i", 0.3246, 0.6612, 0.9429], ["C", "2i", 0.0074, 0.1612, 0.1188], ["C", "2i", 0.1061, 0.1807, 0.3772], ["C", "2i", 0.1279, 0.1286, 0.5125], ["C", "2i", 0.1846, 0.1409, 0.1387], ["C", "2i", 0.2144, 0.301, 0.0921], ["C", "2i", 0.2601, 0.9704, 0.5515], ["C", "2i", 0.3414, 0.9252, 0.3192], ["C", "2i", 0.3676, 0.8678, 0.4534], ["C", "2i", 0.4006, 0.2594, 0.0882], ["O", "2i", 0.0211, 0.9696, 0.8475], ["O", "2i", 0.0957, 0.6921, 0.9302], ["O", "2i", 0.2052, 0.1673, 0.8206], ["O", "2i", 0.2252, 0.4535, 0.6824], ["O", "2i", 0.2622, 0.7454, 0.1208], ["O", "2i", 0.3754, 0.6191, 0.7539], ["O", "2i", 0.4389, 0.3871, 0.0495], ["O", "2i", 0.4934, 0.8901, 0.8794], ["Cl", "2i", 0.2545, 0.492, 0.3686]], "relaxed_in": "r²SCAN+rVV10", "starting_structure": "a measured one from the Crystallography Open Database"}, "ground_state": {"method": "r²SCAN+rVV10", "program": "our DFT code", "energy_above_hull_meV_per_atom": 144, "magnetic_order": "ferromagnetic", "kind_of_order_is_decided_in_this_method": false}, "notes_on_the_results": {"notes": ["The remaining notes are on the crystal's structure and ground state.", "Its volume ends 5% smaller than in the measured structure from which it began. The calculation leaves out thermal and zero-point expansion.", "The magnetic order is undecided, since the lowest states are too close to rank with confidence."]}, "run_times": {"this_property": ["Our DFT code, r²SCAN+rVV10 single point with Bader charges (72 atoms, 64 k-points, spin-polarised): 3.1 min on 16 vCPUs (AMD EPYC)."]}}